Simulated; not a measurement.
{"formula": "Tl3Pb2CeTe6", "space_group": "C2/m", "property": "plasma frequency and Fermi velocity", "method": {"name": "r²SCAN+rVV10", "program": "The DFT code and BoltzTraP2 26.3.1", "known_error": "In our tests on 28 metals, its plasma frequencies missed the measured ones by 13% in the median and were mostly too high, most of all in the magnets Fe and FeSn, at 1.7 and 2.6 times the measured."}, "notes": ["BoltzTraP2 interpolated the bands from 1106 irreducible k-points. The sums over the Fermi surface are at 300 K, without spin–orbit coupling. The plasma frequency is Drude's, unscreened. All electrons are taken to have one mean free path λ, which isn't calculated. Correlations that make electrons heavier are left out.", "Where Ce's 4f states lie at the Fermi level, their correlation can make the real velocity and plasma frequency far lower.", "The remaining notes are on the crystal's structure and ground state.", "r²SCAN leaves the 4f electron of trivalent Ce at the Fermi level, which can make an insulator a metal. A partly filled 4f shell has several states in r²SCAN, and a calculation can end in one that is up to 0.1 eV per atom above the lowest."], "values": {"plasma_frequency_eV": 1.62, "rms_fermi_velocity_1e5_m_per_s": 2.36, "resistivity_times_mean_free_path_1e-16_ohm_m2": 47.5, "lowest_plasma_frequency_eV": 1.29, "highest_plasma_frequency_eV": 1.83, "resistivity_times_mean_free_path_along_best_axis_1e-16_ohm_m2": 37.1, "resistivity_times_mean_free_path_along_worst_axis_1e-16_ohm_m2": 71.8}, "structure": {"cell": {"a": 7.938, "b": 13.711, "c": 8.096, "beta": 109.18}, "sites": [["Tl", "2a", 0, 0, 0], ["Tl", "4g", 0, 0.328, 0], ["Pb", "4h", 0, 0.1643, 0.5], ["Ce", "2d", 0, 0.5, 0.5], ["Te", "4i", 0.2627, 0, 0.7379], ["Te", "8j", 0.2362, 0.3398, 0.7295]], "relaxed_in": "r²SCAN+rVV10", "starting_structure": "a calculated one from the Alexandria database"}, "ground_state": {"method": "r²SCAN+rVV10", "program": "dft", "energy_above_hull_meV_per_atom": 57, "magnetic_order": "none"}, "notes_on_the_results": {"notes": ["The plasma frequency is 1.83 eV at 20° from the normal to the ab plane, 1.70 along b and 1.29 at 20° from a, with a root mean square of 1.62. On their own k-mesh, these sums have 0.62 states per eV and atom at the Fermi level.", "The resistivity times λ is 37.1 × 10⁻¹⁶ Ω m² at 20° from the normal to the ab plane, 45.0 along b and 71.8 at 20° from a, with a harmonic mean of 47.5."]}, "run_times": {"this_property": ["r²SCAN+rVV10 single point with band energies, 7 runs (12 atoms, 5×5×5 k-mesh): from 18 s (bands at 63 k-points) to 71 s (bands at 320 k-points) on 16 vCPUs, summing to 5.3 min.", "BoltzTraP2, band interpolation and Boltzmann transport, 4 runs (12 atoms, 5 bands): from 3 s (63 irreducible k-points) to 5 s (1,106 irreducible k-points) on 4 vCPUs (AMD EPYC), summing to 14 s.", "Together these used 86 vCPU-minutes."]}}